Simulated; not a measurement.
{"material": "amorphous La₂O₃", "defect": "Se in place of O", "method": "These results are calculated by density functional theory, in the hybrid HSE06 unless a key names another functional. The film is modelled by 6 periodic cells, with no surface, which were chosen from 9 for a low energy and a wide gap. First the learned potential PET-MAD-S 1.6 quenched them from the melt at about 400 K/ps, with springs to keep hot anions from pairing. r²SCAN then aged each by keeping whichever of over 100 local disturbances lowered it, and r²SCAN+rVV10 relaxed it to zero stress. Plain r²SCAN then relaxed its atoms once more. Each site is a random O atom of a cell. The film only relaxes about the defect, and isn't melted or annealed with it, so an impurity that was there during growth may be bonded otherwise. Our plane-wave PAW DFT code relaxed each charge at fixed volume and spin, first in r²SCAN (500 eV) from distorted starts and from the neighbouring charges' structures, and then in HSE06 (450 eV) from the best of those, at Γ. Spin–orbit coupling and zero-point motion are left out. Charged cells have Kumagai and Oba's correction, and vertical levels that of Gake et al., both in our own code, with the film's dielectric constants from perturbation theory in r²SCAN, at Γ in one to three of its cells.", "known_error": "In our tests, mostly on vacancies, H and main-group guests in oxides and nitrides, a site's thermodynamic level in HSE06 moved by 0.05 eV in VASP at the same structures (root mean square), by 0.2 in a cell four times as large, and by 0.2 with 60% more starts, which moved a mean of six sites by 0.1. Most hardly moved, and a few by 1 eV or more. Those starts moved HSE06's vertical levels by 0.4 eV, and formation energies in both HSE06 and r²SCAN by 0.2, apart from two sites in Si₃N₄. Where we compared them, HSE06's gaps of such cells lay from about 1.5 eV under measured ones (SiO₂ and AlN) to about 1 over (Nb₂O₅), so whether a level near an edge is in a real film's gap isn't settled.", "check_against_measurements": "In HSE06, eleven vertical levels in amorphous oxides were 0.9 eV from measured absorption, photoemission and detrapping energies (root mean square), which misses our bar of 0.6, though an absorption also has the attraction that these leave out. The error in a change was 1.2 eV, against 2.1 for predicting none. HSE06's thermodynamic levels in two silicate glasses failed against redox potentials in melts: under 80% of pairs were in order, and changes were worse than predicting none. A melt compensates each charge and these cells don't, and the errors follow the defect's charge, by about 1 eV for each unit.", "definitions": "A level is the Fermi level at which two relaxed charges are equal in energy, whatever barrier lies between them. A vertical level keeps the atoms of its first charge, and has no attraction between electron and hole. Each method's edges are its own highest filled and lowest empty levels of the same cell with nothing added. They can be tail states, and they and the film's own traps can lie on the miscoordinated atoms that a fast quench leaves. U is the level at which a charge gains an electron less that at which it loses one. It is given only at sites where every carrier is on or beside the defect, so its mean needn't be the difference of the mean levels. A carrier counts as spread if under about half of it lies in a sphere of 15 atoms' volume. So small a cell can't hold a shallow, hydrogen-like state. A state with no unpaired electron is spin-restricted. Each method has its own state of each charge, which is the lowest that it found, except that one with a spread carrier has to be 0.7 eV lower to count, and one with a carrier trapped elsewhere 0.5 eV. Charges that weren't tried can be lower, as the film itself can trap further carriers. A bond is any contact within 0.45 Å of the covalent radii's sum that no third atom bridges at over 80°. Formation energies have the Fermi level at the method's own valence edge, and exchange atoms with trigonal Se and O₂ molecules. They leave out what the glass itself gained, where undoing the defect shows a gain. An atom's spin or share is that in its Voronoi cell.", "charges_tried": ["+2", "+1", "0", "−1"], "site": "5 of 6", "place_angstrom": [7.45, 9.22, 2.36], "bonds_of_the_O_that_was_there_in_r2scan": "La at 2.41, La at 2.49, La at 2.53, La at 2.70, La at 3.18 Å", "the_host_cells_atoms_by_number_of_bonds_in_r2scan": {"La": {"5": 8, "6": 17, "7": 15, "8": 2}, "O": {"3": 3, "4": 47, "5": 12, "6": 1}}, "structure_before_relaxing_made_from_the_r2scan_host": {"lattice_angstrom": [[12.421, 0.421, 0.186], [0.425, 12.312, 0.241], [0.185, 0.238, 12.143]], "positions_angstrom": {"La1": [4.16, 7.69, 5.84], "La2": [9.65, 11.9, 9.86], "La3": [10.95, 7.91, 4.19], "La4": [7.41, 8.99, 4.88], "La5": [1.46, 9.87, 4.12], "La6": [0.98, 8.54, 7.6], "La7": [1.62, 6.64, 2.17], "La8": [3.49, 9.17, 10.96], "La9": [10.35, 8.55, 9.67], "La10": [2.48, 11.75, 0.96], "La11": [3.89, 10.97, 7.68], "La12": [0.43, 1.17, 6.45], "La13": [2.88, 1.97, 9.9], "La14": [11.09, 0.85, 3.43], "La15": [5.96, 11.67, 10.76], "La16": [8.38, 11.49, 2.75], "La17": [4.83, 6.02, 12.04], "La18": [8.47, 5.75, 6.68], "La19": [6.52, 2.39, 9.13], "La20": [6.88, 8.6, 8.55], "La21": [10.77, 6.17, 0.32], "La22": [4.8, 8.68, 2.32], "La23": [4.47, 5.54, 8.35], "La24": [11.04, 4.44, 4.1], "La25": [4.81, 12.5, 3.65], "La26": [1.34, 4.95, 6.2], "La27": [11.62, 10.38, 1.04], "La28": [1.58, 5.58, 10.2], "La29": [1.01, 11.6, 9.94], "La30": [7.2, 2.44, 3.92], "La31": [7.65, 8.65, 12.23], "La32": [7.83, 6.08, 2.73], "La33": [10.48, 10.85, 6.29], "La34": [9.29, 2.31, 6.63], "La35": [1.57, 3.12, 1.08], "La36": [8.09, 5.39, 10.48], "La37": [11.13, 4.41, 8.86], "La38": [4.08, 2.4, 6.28], "La39": [5.24, 2.47, 0.69], "La40": [7.07, 12.0, 6.69], "La41": [11.02, 2.14, 12.18], "La42": [4.62, 4.96, 3.65], "O43": [3.0, 7.71, 3.79], "O44": [6.21, 4.19, 10.94], "O45": [0.93, 1.55, 11.61], "O46": [8.65, 6.51, 12.48], "O47": [6.22, 6.57, 7.38], "O48": [10.91, 5.13, 6.61], "O49": [0.17, 11.58, 5.33], "O50": [8.94, 6.93, 8.77], "O51": [10.26, 6.12, 2.58], "O52": [5.58, 9.43, 6.55], "O53": [8.47, 3.92, 8.38], "O54": [4.4, 3.28, 8.46], "O55": [2.92, 3.92, 11.28], "O56": [3.86, 4.99, 5.91], "O57": [12.84, 6.0, 4.26], "O58": [6.54, 7.21, 10.6], "O59": [2.16, 9.82, 9.03], "O60": [6.74, 2.1, 6.32], "O61": [6.37, 0.97, 2.03], "O62": [1.81, 2.81, 5.64], "O63": [5.86, 7.16, 4.21], "O64": [1.36, 10.24, 11.85], "O65": [5.23, 9.75, 0.22], "O66": [5.13, 9.86, 9.39], "O67": [8.86, 0.67, 4.42], "O68": [4.46, 12.48, 5.9], "O69": [12.52, 8.84, 2.68], "O70": [11.47, 10.37, 8.65], "O71": [3.43, 11.86, 10.85], "O72": [0.65, 5.27, 0.39], "O73": [5.96, 6.87, 1.39], "O74": [3.56, 6.82, 10.21], "O75": [2.58, 9.47, 6.21], "O76": [9.76, 10.01, 4.17], "O77": [1.96, 0.55, 8.1], "O78": [4.83, 2.62, 4.08], "O79": [1.05, 4.01, 8.54], "O80": [11.15, 2.11, 8.19], "O81": [6.52, 4.14, 2.39], "O82": [6.75, 11.35, 4.43], "O83": [8.04, 13.15, 10.68], "O84": [10.39, 4.28, 11.19], "O85": [0.61, 11.32, 2.32], "O86": [4.95, 1.61, 10.93], "O87": [12.11, 9.07, 5.85], "O88": [11.63, 2.87, 2.13], "O89": [8.2, 9.97, 10.22], "O90": [8.64, 4.17, 4.69], "O91": [10.29, 12.47, 1.75], "O92": [10.29, 8.6, -0.15], "O93": [3.28, 4.7, 1.86], "O94": [2.38, 6.64, 7.57], "O95": [11.16, 2.42, 5.19], "O96": [3.21, 1.4, 1.52], "O97": [11.44, 12.35, 11.29], "O98": [5.79, 12.6, 8.54], "O99": [9.22, 12.53, 7.67], "O100": [3.27, 7.61, 0.82], "O101": [3.46, 10.71, 2.91], "O102": [8.82, 7.14, 4.86], "O103": [11.84, 6.82, 9.96], "O104": [8.43, 9.8, 6.94], "Se105": [7.45, 9.22, 2.36]}}, "gap_in_hse06_ev": 4.7, "gap_in_r2scan_ev": 3.69, "levels": [{"charges": "+2/+1", "above_valence_edge_in_hse06_ev": 2.48, "below_conduction_edge_in_hse06_ev": 2.22, "above_valence_edge_in_r2scan_ev": 1.6}, {"charges": "+1/0", "above_valence_edge_in_hse06_ev": 1.29, "below_conduction_edge_in_hse06_ev": 3.4, "above_valence_edge_in_r2scan_ev": 0.84}, {"charges": "0/−1", "above_valence_edge_in_hse06_ev": 4.15, "below_conduction_edge_in_hse06_ev": 0.54, "above_valence_edge_in_r2scan_ev": 3.34, "notes_on_hse06": ["Here a carrier lies mainly on the film's atoms beyond the defect's first neighbours at charge −1, in a trap that the film has anyway or that the defect made."]}, {"charges": "+2/0", "above_valence_edge_in_hse06_ev": 1.89, "below_conduction_edge_in_hse06_ev": 2.81, "above_valence_edge_in_r2scan_ev": 1.22}], "vertical_levels": [{"from_charge": "+2", "to_charge": "+1", "above_valence_edge_in_hse06_ev": 4.39, "below_conduction_edge_in_hse06_ev": 0.31}, {"from_charge": "+1", "to_charge": "+2", "above_valence_edge_in_hse06_ev": -0.12, "below_conduction_edge_in_hse06_ev": 4.81, "notes_on_hse06": ["Here it lies within the valence band."]}, {"from_charge": "+1", "to_charge": "0", "above_valence_edge_in_hse06_ev": 2.69, "below_conduction_edge_in_hse06_ev": 2.0}, {"from_charge": "0", "to_charge": "+1", "above_valence_edge_in_hse06_ev": 0.34, "below_conduction_edge_in_hse06_ev": 4.35}], "u_by_charge_in_hse06_ev": {"+1": -1.19}, "states_in_hse06": [{"charge": "+2", "unpaired_electrons": 0, "carriers": "on or beside the defect", "lowest_of_the_charges_tried_at_fermi_levels": "below 1.89 eV", "formation_energy_in_r2scan_ev": -0.07, "correction_included_in_hse06_ev": 0.44, "bonds_of_the_added_Se": "O at 1.82, La at 2.96, La at 3.01, La at 3.02, La at 3.07, La at 3.31 Å", "new_bonds_between_anions": ["O76–Se105 at 1.82 Å"], "other_minima": [{"uncorrected_energy_over_this_in_hse06_ev": 0.16, "unpaired_electrons": 0}], "unpaired_electrons_tried_in_either_method": [0, 2], "starts": {"HSE06": 3, "r²SCAN": 21}, "largest_force_ev_per_angstrom": 0.009, "relaxed_positions_of_atoms_that_moved_over_0.15_angstrom": {"La3": [11.16, 7.62, 4.32], "La4": [7.42, 8.98, 5.07], "La7": [1.76, 6.76, 2.09], "La8": [3.28, 9.19, 10.87], "La10": [2.25, 11.83, 0.95], "La14": [10.79, 0.7, 3.4], "La16": [7.95, 11.75, 2.33], "La17": [5.1, 6.3, 12.1], "La21": [10.74, 6.07, 0.5], "La22": [4.93, 8.94, 2.43], "La24": [11.08, 4.26, 4.18], "La25": [4.65, 12.56, 3.6], "La29": [0.87, 11.6, 9.87], "La30": [7.05, 2.59, 3.92], "La31": [7.9, 8.67, 12.13], "La33": [10.55, 10.71, 6.43], "La37": [11.21, 4.28, 8.82], "La39": [4.93, 2.66, 0.61], "O45": [0.79, 1.45, 11.49], "O46": [8.65, 6.34, 12.59], "O49": [0.03, 11.48, 5.26], "O50": [9.17, 6.73, 8.87], "O51": [10.27, 5.86, 2.7], "O52": [5.63, 9.49, 6.69], "O55": [2.79, 3.75, 11.36], "O58": [6.73, 7.27, 10.65], "O61": [6.07, 1.19, 2.04], "O63": [5.92, 7.34, 4.2], "O65": [6.4, 10.28, 0.8], "O66": [5.12, 9.82, 9.62], "O67": [8.39, 0.67, 4.15], "O68": [4.63, 12.48, 5.9], "O71": [3.51, 11.73, 11.05], "O73": [6.2, 7.31, 1.42], "O76": [9.55, 9.99, 4.1], "O78": [4.7, 2.72, 4.09], "O81": [6.38, 4.37, 2.45], "O82": [6.38, 10.82, 3.86], "O85": [0.4, 11.26, 2.29], "O88": [11.55, 2.72, 2.13], "O89": [8.34, 9.93, 10.15], "O91": [10.11, 12.45, 1.65], "O92": [10.3, 8.35, -0.22], "O94": [2.59, 6.71, 7.48], "O95": [10.99, 2.22, 5.18], "O96": [3.01, 1.46, 1.55], "O98": [5.99, 12.44, 8.54], "O99": [9.23, 12.48, 7.52], "O100": [3.47, 7.88, 0.82], "O101": [3.31, 10.79, 2.82], "O103": [12.4, 7.34, 9.47], "Se105": [9.3, 9.07, 2.54]}}, {"charge": "+1", "unpaired_electrons": 1, "carriers": "on or beside the defect", "formation_energy_in_r2scan_ev": 1.52, "correction_included_in_hse06_ev": 0.2, "bonds_of_the_added_Se": "La at 3.01, La at 3.05, La at 3.16, La at 3.27, La at 3.28 Å", "atoms_with_most_spin": [{"atom": "Se105", "spin": 0.47}, {"atom": "O76", "spin": 0.42, "from_the_added_atom_angstrom": 2.5, "bonds": "La at 2.49, La at 2.55, La at 2.57, La at 2.60 Å"}], "unpaired_electrons_tried_in_either_method": [1], "starts": {"HSE06": 3, "r²SCAN": 22}, "largest_force_ev_per_angstrom": 0.042, "relaxed_positions_of_atoms_that_moved_over_0.15_angstrom": {"La9": [10.47, 8.19, 9.7], "La13": [2.81, 2.19, 9.91], "La16": [8.43, 11.86, 2.72], "La17": [4.69, 5.9, 12.03], "La21": [10.73, 5.86, 0.51], "La22": [4.65, 8.57, 2.3], "La26": [1.34, 5.09, 6.35], "La27": [11.78, 10.43, 1.08], "La28": [1.29, 5.82, 10.34], "La30": [7.08, 2.57, 4.0], "La31": [7.29, 8.53, 11.83], "La32": [7.73, 6.11, 2.95], "La42": [4.45, 4.94, 3.74], "O43": [3.01, 7.56, 3.77], "O44": [6.3, 4.12, 11.11], "O46": [9.1, 7.04, 11.57], "O47": [6.11, 6.67, 7.27], "O48": [10.68, 4.85, 6.6], "O50": [8.87, 6.85, 8.63], "O51": [10.08, 5.95, 2.68], "O55": [3.05, 3.96, 11.43], "O57": [12.71, 6.07, 4.4], "O58": [6.29, 6.99, 10.42], "O62": [1.68, 2.91, 5.8], "O63": [5.92, 7.34, 4.09], "O67": [8.79, 0.84, 4.24], "O70": [11.35, 10.23, 8.57], "O72": [0.59, 5.07, 0.55], "O73": [6.09, 6.91, 1.26], "O74": [3.36, 6.76, 10.27], "O79": [1.18, 3.98, 8.82], "O81": [6.38, 4.26, 2.51], "O82": [6.74, 11.26, 4.27], "O83": [7.99, 12.99, 10.63], "O89": [8.46, 9.77, 10.15], "O92": [11.77, 7.52, -0.76], "O93": [3.16, 4.71, 1.96], "O94": [2.63, 6.81, 7.43], "O103": [12.23, 6.89, 8.65], "Se105": [8.97, 8.99, 2.0]}}, {"charge": "0", "unpaired_electrons": 0, "lowest_of_the_charges_tried_at_fermi_levels": "above 1.89 eV and below 4.15 eV", "formation_energy_in_r2scan_ev": 2.36, "bonds_of_the_added_Se": "La at 2.91, La at 2.98, La at 3.15, La at 3.27, La at 3.31, La at 3.39 Å", "unpaired_electrons_tried_in_either_method": [0], "starts": {"HSE06": 3, "r²SCAN": 19}, "largest_force_ev_per_angstrom": 0.041, "relaxed_positions_of_atoms_that_moved_over_0.15_angstrom": {"La3": [10.86, 8.04, 4.18], "La4": [7.46, 9.13, 4.95], "La9": [10.39, 8.33, 9.76], "La16": [8.53, 11.78, 2.84], "La17": [4.68, 5.86, 11.99], "La20": [6.9, 8.62, 8.39], "La21": [10.7, 6.14, 0.49], "La22": [4.64, 8.56, 2.27], "La27": [11.72, 10.23, 0.96], "La28": [1.4, 5.63, 10.28], "La31": [7.2, 8.52, 11.78], "La32": [7.71, 6.16, 2.91], "La33": [10.55, 10.88, 6.43], "La36": [8.1, 5.31, 10.33], "La42": [4.47, 4.91, 3.66], "O43": [3.02, 7.51, 3.74], "O44": [6.32, 4.07, 11.14], "O46": [9.02, 7.05, 11.47], "O47": [6.12, 6.67, 7.21], "O48": [10.75, 4.95, 6.58], "O50": [8.86, 6.9, 8.61], "O51": [10.06, 5.99, 2.63], "O58": [6.23, 6.9, 10.34], "O63": [5.92, 7.37, 4.06], "O67": [8.85, 0.86, 4.37], "O73": [6.02, 6.86, 1.21], "O74": [3.36, 6.75, 10.22], "O76": [9.73, 10.15, 4.44], "O79": [1.15, 3.96, 8.64], "O81": [6.41, 4.24, 2.48], "O83": [7.94, 13.02, 10.67], "O89": [8.36, 9.83, 10.15], "O91": [10.33, 12.7, 1.75], "O92": [11.4, 8.22, -0.35], "O94": [2.58, 6.74, 7.41], "O103": [12.15, 6.96, 9.03], "O104": [8.35, 9.93, 6.97], "Se105": [8.72, 8.96, 1.89]}}, {"charge": "−1", "unpaired_electrons": 1, "carriers": "some trapped elsewhere in the film", "lowest_of_the_charges_tried_at_fermi_levels": "above 4.15 eV", "formation_energy_in_r2scan_ev": 5.7, "correction_included_in_hse06_ev": -0.06, "bonds_of_the_added_Se": "La at 2.92, La at 3.00, La at 3.23, La at 3.27, La at 3.32, La at 3.45 Å", "atoms_with_most_spin": [{"atom": "La41", "spin": 0.12, "from_the_added_atom_angstrom": 6.0, "bonds": "O at 2.38, O at 2.42, O at 2.44, O at 2.45, O at 2.48 Å"}], "other_minima": [{"uncorrected_energy_over_this_in_hse06_ev": 0.08, "unpaired_electrons": 1}, {"uncorrected_energy_over_this_in_hse06_ev": 0.23, "unpaired_electrons": 1}], "unpaired_electrons_tried_in_either_method": [1], "starts": {"HSE06": 4, "r²SCAN": 24}, "largest_force_ev_per_angstrom": 0.021, "relaxed_positions_of_atoms_that_moved_over_0.15_angstrom": {"La2": [9.63, 11.73, 9.86], "La3": [10.85, 8.04, 4.16], "La7": [1.48, 6.59, 2.21], "La9": [10.44, 8.15, 9.66], "La13": [2.79, 2.17, 9.88], "La16": [8.51, 11.77, 2.85], "La17": [4.62, 5.86, 12.02], "La18": [8.32, 5.65, 6.66], "La20": [6.9, 8.6, 8.39], "La21": [10.65, 5.88, 0.51], "La22": [4.64, 8.54, 2.27], "La26": [1.39, 5.09, 6.35], "La27": [11.74, 10.46, 1.1], "La28": [1.24, 5.75, 10.35], "La30": [7.12, 2.57, 3.93], "La31": [7.24, 8.47, 11.77], "La32": [7.74, 6.1, 2.89], "La36": [8.07, 5.25, 10.37], "La37": [11.26, 4.36, 8.73], "La42": [4.43, 4.93, 3.71], "O43": [3.0, 7.54, 3.76], "O44": [6.22, 4.07, 11.06], "O46": [9.07, 7.01, 11.43], "O47": [6.07, 6.67, 7.23], "O48": [10.6, 4.82, 6.56], "O50": [8.83, 6.81, 8.59], "O51": [10.16, 6.09, 2.73], "O53": [8.35, 3.82, 8.42], "O57": [12.74, 6.07, 4.43], "O58": [6.22, 6.88, 10.33], "O62": [1.75, 2.92, 5.76], "O63": [5.93, 7.35, 4.05], "O67": [8.85, 0.84, 4.37], "O70": [11.36, 10.22, 8.66], "O72": [0.53, 5.06, 0.59], "O73": [6.02, 6.86, 1.2], "O74": [3.28, 6.77, 10.27], "O76": [9.69, 10.14, 4.45], "O79": [1.2, 3.95, 8.73], "O81": [6.31, 4.28, 2.53], "O83": [7.93, 12.96, 10.66], "O84": [10.61, 4.3, 11.01], "O89": [8.41, 9.74, 10.13], "O90": [8.5, 4.29, 4.62], "O91": [10.45, 12.47, 1.77], "O92": [11.74, 7.47, -0.81], "O93": [3.13, 4.71, 1.92], "O94": [2.67, 6.82, 7.42], "O103": [12.23, 6.86, 8.6], "Se105": [8.85, 8.97, 1.8]}}]}